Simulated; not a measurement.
{"formula": "TaWIr6", "space_group": "P4/mmm", "property": "electric field gradients and quadrupole couplings", "method": {"name": "r²SCAN", "program": "our DFT code", "known_error": "In our tests on 74 crystals, 83 quadrupole couplings of various elements lay typically 10% from the measured ones, and within 25% four times in five, though small ones can be far off."}, "notes": ["The gradients are for atoms at rest. Vzz is the tensor's principal value of largest size. A coupling is the size of eQVzz/h, for the isotope's tabulated quadrupole moment Q (Stone, IAEA, INDC(NDS)-0833, 2021). A site's number counts its element's sites in the structure's order. The gradients are calculated with harder PAW data than usual, which can change the gradients at elements other than Ir by about a tenth.", "Spin–orbit coupling is left out, which can move the gradients at and beside Ta, W and Ir. In our tests it moved some heavy elements' by next to nothing, and Bi's in Bi₂Se₃ by over half."], "caution": "Some of these results are doubtful; see the notes after them.", "structure": {"cell": {"a": 5.495, "c": 3.883}, "sites": [["Ta", "1a", 0, 0, 0], ["W", "1c", 0.5, 0.5, 0], ["Ir", "2f", 0, 0.5, 0], ["Ir", "4k", 0.2536, 0.2536, 0.5]], "relaxed_in": "r²SCAN", "starting_structure": "a calculated one from the Alexandria database"}, "values": {"sites": {"Ta": {"Vzz_1e21_V_per_m2": -0.91, "asymmetry": 0.0, "isotope": "181Ta", "quadrupole_coupling_size_MHz": 69.5, "highest_NQR_line_MHz": 14.9}, "W": {"Vzz_1e21_V_per_m2": 0.67, "asymmetry": 0.0}}}, "ground_state": {"method": "r²SCAN", "program": "our DFT code", "energy_above_hull_meV_per_atom": 31, "magnetic_order": "none"}, "notes_on_the_results": {"notes": ["At Ir1, a coarser mesh of k-points changes the gradient by 5%.", "At Ir2, a coarser mesh of k-points changes the gradient by 7%.", "By Löwdin's projections, Ir1's d orbitals hold 7.90 electrons, and dxy + dx²−y² − (dxz + dyz)/2 − dz² is −0.04, with z along the axis of Vzz; Ir2's d orbitals hold 7.90 electrons, and dxy + dx²−y² − (dxz + dyz)/2 − dz² is +0.01, with z along the axis of Vzz. These counts move charge from anions to cations, so they compare only between sites with like neighbours, and to about 0.03 electron. A positive imbalance makes Vzz more positive, but uneven p orbitals, which aren't counted, often outweigh it.", "The gradient at Ir1 and Ir2 is less sure than the known error says. In our repeats of gradients over 0.3 × 10²¹ V/m² that passed our other checks, our DFT code's and VASP's sizes differed by over a quarter at 17 of 48 sites of Ni and 12 of 44 of Ir, against 4% of all others.", "At Ta and W, a coarser mesh of k-points may change the gradient by up to a quarter, or by 0.04 × 10²¹ V/m² where it is small.", "The remaining notes are on the crystal's structure and ground state.", "The crystal lies 31 meV per atom above another structure of this formula, one from OQMD in space group P-6m2."]}, "run_times": {"this_property": ["Our DFT code, r²SCAN single point with electric field gradients (8 atoms, 3,328 k-points, 800 eV cutoff): 70 s on 16 vCPUs (AMD EPYC).", "Our DFT code, r²SCAN single point with electric field gradients (8 atoms, 1,568 k-points, 800 eV cutoff): 3.3 min on 4 vCPUs (Intel Xeon).", "Our DFT code, r²SCAN single point (8 atoms, 784 k-points): 32 s on 4 vCPUs (Intel Xeon).", "Together these used 34 vCPU-minutes."]}}